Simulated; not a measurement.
{"formula": "B6As", "space_group": "R-3m", "property": "shifts of the vibrations at Γ with pressure", "method": {"name": "harmonic modes at Γ, from force constants by perturbation theory in r²SCAN, in cells with 2% less and more volume, with the shape and atoms relaxed", "program": "The DFT code, with our own scripts for the modes and their slopes", "known_error": "In our tests on 14 insulators without moments, half of 62 measured slopes, all under 10 cm⁻¹ per GPa, were met within 0.4, and nine in ten within 1.1."}, "notes": ["A Grüneisen parameter is −d ln ν/d ln V, and a slope is that times the frequency over the bulk modulus, both at zero pressure and 0 K.", "Polar modes are taken at their transverse frequencies.", "In our tests, two codes' Grüneisen parameters differed by up to 0.15 for lines above 170 cm⁻¹, and mostly by up to 0.4 for those from 90 to 150, and none under 90 was compared.", "The remaining notes are on the crystal's structure and ground state.", "The gap in r²SCAN is typically 20 to 30% too narrow, by our tests."], "values": {"highest_mode_slope_cm-1_per_GPa": 6.4, "highest_mode_gruneisen_parameter": 1.19, "least_gruneisen_parameter_of_modes_from_50_cm-1": -0.01, "modes": [{"frequency_cm-1": 239, "symmetry": "A2u", "allowed_in": "infrared", "gruneisen_parameter": 0.14, "slope_cm-1_per_GPa": 0.2, "kinetic_energy_and_motion": "B 54%, As 46%"}, {"frequency_cm-1": 242, "symmetry": "Eg", "allowed_in": "Raman", "gruneisen_parameter": 0.47, "slope_cm-1_per_GPa": 0.6, "kinetic_energy_and_motion": "As 92%"}, {"frequency_cm-1": 307, "symmetry": "A1g", "allowed_in": "Raman", "gruneisen_parameter": 1.16, "slope_cm-1_per_GPa": 1.9, "kinetic_energy_and_motion": "As 99%"}, {"frequency_cm-1": 381, "symmetry": "Eu", "allowed_in": "infrared", "gruneisen_parameter": 0.97, "slope_cm-1_per_GPa": 1.9, "kinetic_energy_and_motion": "B 60%, As 40%"}, {"frequency_cm-1": 422, "symmetry": "A2g", "allowed_in": "neither Raman nor infrared", "gruneisen_parameter": -0.01, "slope_cm-1_per_GPa": 0.0, "kinetic_energy_and_motion": "B 100%"}, {"frequency_cm-1": 475, "symmetry": "Eu", "allowed_in": "infrared", "gruneisen_parameter": 1.09, "slope_cm-1_per_GPa": 2.7, "kinetic_energy_and_motion": "B 99%"}, {"frequency_cm-1": 515, "symmetry": "Eg", "allowed_in": "Raman", "gruneisen_parameter": 0.2, "slope_cm-1_per_GPa": 0.6, "kinetic_energy_and_motion": "B 99%"}, {"frequency_cm-1": 557, "symmetry": "A1u", "allowed_in": "neither Raman nor infrared", "gruneisen_parameter": 0.89, "slope_cm-1_per_GPa": 2.6, "kinetic_energy_and_motion": "B 100%"}, {"frequency_cm-1": 586, "symmetry": "A2u", "allowed_in": "infrared", "gruneisen_parameter": 1.85, "slope_cm-1_per_GPa": 5.7, "kinetic_energy_and_motion": "B 100%; stretches B–B"}, {"frequency_cm-1": 591, "symmetry": "Eu", "allowed_in": "infrared", "gruneisen_parameter": 0.75, "slope_cm-1_per_GPa": 2.3, "kinetic_energy_and_motion": "B 98%"}, {"frequency_cm-1": 634, "symmetry": "A1g", "allowed_in": "Raman", "gruneisen_parameter": 1.11, "slope_cm-1_per_GPa": 3.7, "kinetic_energy_and_motion": "B 100%"}, {"frequency_cm-1": 687, "symmetry": "Eg", "allowed_in": "Raman", "gruneisen_parameter": 1.08, "slope_cm-1_per_GPa": 3.9, "kinetic_energy_and_motion": "B 96%"}, {"frequency_cm-1": 737, "symmetry": "Eg", "allowed_in": "Raman", "gruneisen_parameter": 1.03, "slope_cm-1_per_GPa": 4.0, "kinetic_energy_and_motion": "B 99%"}, {"frequency_cm-1": 750, "symmetry": "A1g", "allowed_in": "Raman", "gruneisen_parameter": 0.86, "slope_cm-1_per_GPa": 3.4, "kinetic_energy_and_motion": "B 100%"}, {"frequency_cm-1": 756, "symmetry": "Eu", "allowed_in": "infrared", "gruneisen_parameter": 0.85, "slope_cm-1_per_GPa": 3.4, "kinetic_energy_and_motion": "B 99%"}, {"frequency_cm-1": 799, "symmetry": "Eu", "allowed_in": "infrared", "gruneisen_parameter": 1.01, "slope_cm-1_per_GPa": 4.2, "kinetic_energy_and_motion": "B 99%; stretches B–B"}, {"frequency_cm-1": 802, "symmetry": "A2g", "allowed_in": "neither Raman nor infrared", "gruneisen_parameter": 0.69, "slope_cm-1_per_GPa": 2.9, "kinetic_energy_and_motion": "B 100%"}, {"frequency_cm-1": 803, "symmetry": "Eg", "allowed_in": "Raman", "gruneisen_parameter": 1.01, "slope_cm-1_per_GPa": 4.3, "kinetic_energy_and_motion": "B 99%"}, {"frequency_cm-1": 843, "symmetry": "A2u", "allowed_in": "infrared", "gruneisen_parameter": 0.9, "slope_cm-1_per_GPa": 4.0, "kinetic_energy_and_motion": "B 99%; stretches B–B"}, {"frequency_cm-1": 892, "symmetry": "A1u", "allowed_in": "neither Raman nor infrared", "gruneisen_parameter": 1.1, "slope_cm-1_per_GPa": 5.2, "kinetic_energy_and_motion": "B 100%; stretches B–B"}, {"frequency_cm-1": 909, "symmetry": "A2u", "allowed_in": "infrared", "gruneisen_parameter": 1.01, "slope_cm-1_per_GPa": 4.8, "kinetic_energy_and_motion": "B 100%"}, {"frequency_cm-1": 973, "symmetry": "A1g", "allowed_in": "Raman", "gruneisen_parameter": 1.47, "slope_cm-1_per_GPa": 7.5, "kinetic_energy_and_motion": "B 100%; stretches B–B"}, {"frequency_cm-1": 974, "symmetry": "Eg", "allowed_in": "Raman", "gruneisen_parameter": 1.05, "slope_cm-1_per_GPa": 5.3, "kinetic_energy_and_motion": "B 98%; stretches B–B"}, {"frequency_cm-1": 981, "symmetry": "Eu", "allowed_in": "infrared", "gruneisen_parameter": 1.1, "slope_cm-1_per_GPa": 5.6, "kinetic_energy_and_motion": "B 99%; stretches B–B"}, {"frequency_cm-1": 994, "symmetry": "A1g", "allowed_in": "Raman", "gruneisen_parameter": 1.19, "slope_cm-1_per_GPa": 6.2, "kinetic_energy_and_motion": "B 100%; stretches B–B"}, {"frequency_cm-1": 1022, "symmetry": "Eg", "allowed_in": "Raman", "gruneisen_parameter": 1.19, "slope_cm-1_per_GPa": 6.4, "kinetic_energy_and_motion": "B 100%; stretches B–B"}], "bulk_modulus_GPa": 190, "percent_change_of_axes_for_1_percent_of_volume": {"a": 0.3, "c": 0.39}}, "measured": ["Measured: bulk modulus 150 GPa (powder, 300 K, synchrotron X-ray diffraction in a diamond anvil cell)."], "structure": {"cell": {"a": 6.132, "c": 11.896}, "sites": [["B", "18h", 0.1033, 0.8967, 0.3816], ["B", "18h", 0.1503, 0.8497, 0.5279], ["As", "6c", 0, 0, 0.1004]], "relaxed_in": "r²SCAN", "starting_structure": "a calculated one from the Materials Project"}, "ground_state": {"method": "r²SCAN", "program": "dft", "energy_above_hull_meV_per_atom": 0, "magnetic_order": "none"}, "notes_on_the_results": {"notes": ["A separate calculation of its harmonic spectrum, by frozen waves, found no imaginary mode at its own wavevectors."]}, "run_times": {"this_property": ["r²SCAN relaxation in a fixed cell, 5 runs (14 atoms, 7×7×7 k-mesh): from 6 s (2 steps) to 9 s (4 steps) on 16 vCPUs (AMD EPYC), summing to 33 s.", "r²SCAN DFPT Γ-point phonons with their ground state, 3 runs (14 atoms, 5×5×5 k-mesh): 14 to 16 s each on 16 vCPUs (AMD EPYC), summing to 44 s.", "Together these used 21 vCPU-minutes."]}}